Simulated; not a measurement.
{"formula": "Ag4CuF6", "space_group": "P4/mnc", "property": "a calculation that gave no result", "of": {"calculation": "magnetocrystalline anisotropy", "settings": {"functional": "r2SCAN", "self-consistent": false}}, "method": {"name": "magnetocrystalline anisotropy, for the crystal as relaxed in r²SCAN+U (U = 3 eV on Cu)", "program": "dft"}, "notes": ["The remaining notes are on the crystal's structure and ground state.", "In our tests on five chlorides and bromides, the gap in r²SCAN with a U was up to 1.5 eV too narrow. We have tested no fluoride, whose gap may be several eV too narrow.", "r²SCAN+U can choose the wrong magnetic order, or give one to a crystal that really has none.", "Where Cu is beyond divalent, the gap and the moments can be false: r²SCAN with a U gave both to LaCuO₃, whose films are paramagnetic metals (Wang et al., arXiv:2504.07369, 2025)."], "caution": "The crystal's structure or ground state is in some doubt; see the notes after the results.", "structure": {"cell": {"a": 6.659, "c": 6.789}, "sites": [["Ag", "8g", 0.1484, 0.6484, 0.25], ["Cu", "2a", 0, 0, 0], ["F", "4e", 0, 0, 0.2749], ["F", "8h", 0.1113, 0.2986, 0]], "relaxed_in": "r²SCAN+U (U = 3 eV on Cu)", "starting_structure": "a calculated one from the Alexandria database"}, "ground_state": {"method": "r²SCAN+U", "program": "dft", "energy_above_hull_meV_per_atom": 50, "magnetic_order": "ferromagnetic", "kind_of_order_is_decided_in_this_method": false}, "notes_on_the_results": {"notes": ["The anisotropy is not settled, since the spins' response to spin–orbit coupling could not be solved in second variation. Self-consistent runs, which don't need that response, weren't made.", "The remaining notes are on the crystal's structure and ground state.", "The magnetic order is undecided, since the lowest states are too close to rank with confidence.", "The gap depends on the order: in r²SCAN+U and on the same k-points, another state, with opposed spins and no net moment, has a gap that is 0.06 eV wider."]}, "run_times": {"this_calculation": ["r²SCAN single point with force-theorem magnetic anisotropy, stopped by an error (22 atoms, 32 k-points, spin-polarised): 32 s on 16 vCPUs (AMD EPYC).", "r²SCAN single point, 2 runs (22 atoms, spin-polarised): 37 s (32 k-points) and 43 s (54 k-points) on 4 vCPUs (AMD EPYC).", "pymatgen, Ewald sums of magnetic dipoles: 1 s on 4 vCPUs (AMD EPYC).", "Together these used 14 vCPU-minutes."]}}